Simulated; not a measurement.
{"formula": "Y2GaSn", "space_group": "Amm2", "property": "optical response and colour of a metal", "method": {"name": "r²SCAN", "program": "dft", "known_error": "In our tests on 21 metals, its reflectance near 633 nm missed the measured one by 4 percentage points in the median, but by 19 to 28 in copper, TiN and AuAl₂, and in an earlier test by 38 in VN."}, "notes": ["The spectrum is that of independent particles, without local fields or spin–orbit coupling. The free electrons' damping isn't calculated, but taken as 0.1 eV. The transitions between bands are smeared by 0.1 eV, and their lifetimes, which would smooth peaks and dips, are left out.", "A reflectance is a flat surface's at normal incidence, and the colour is that of its mirror reflection in daylight. They and ε are means over polarisations. The film is free-standing and has that mean ε, and the sunlight is AM1.5G. The sphere is far smaller than the wavelength, and a value for a range is a mean over photon energy.", "The lowest plasmon is taken as the first energy at which ε₁ rises through zero with an ε₂ under 2, or under 5 if that zero is sharp. The strongest peak of energy loss can lie far higher. Over 8 eV ε₁ often grazes zero, so the plasmon can be many eV wide, and another zero could have counted. Its energy hasn't been tested against measurement."], "structure": {"cell": {"a": 4.145, "b": 4.467, "c": 11.115}, "sites": [["Y", "2a", 0, 0, 0], ["Y", "2b", 0.5, 0, 0.2783], ["Ga", "2a", 0, 0, 0.7294], ["Sn", "2b", 0.5, 0, 0.5631]], "relaxed_in": "r²SCAN", "starting_structure": "a calculated one from the Open Quantum Materials Database"}, "values": {"unscreened_plasma_energy_of_free_electrons_eV": 3.38, "least_unscreened_plasma_energy_over_polarisations_eV": 2.0, "polarisation_of_plasmon_and_onset": "along a", "lowest_plasmon_eV": 13.52, "interband_onset_eV": null, "reflectance_percent": {"450 nm": 41, "550 nm": 43, "633 nm": 42, "650 nm": 42}, "permittivity_at_633_nm": {"ε1": 7.2, "ε2": 13}, "interband_ε2": {"0.5 eV": 27, "0.75 eV": 23, "1 eV": 16, "1.25 eV": 12, "1.5 eV": 13, "2 eV": 13, "3 eV": 12, "5 eV": 11}, "colour_CIELAB": {"L*": 72, "a*": -2, "b*": 2, "C*": 2}, "sunlight_absorbed_by_an_opaque_piece_percent": 53, "daylight_through_a_10_nm_film_percent": 31, "width_of_hyperbolic_range_eV": 0.0, "absorption_of_a_small_sphere_in_water_um2_per_um3": {"400 to 700 nm": 15, "700 to 1350 nm": 7.7}, "mean_interband_ε2_from_800_to_2500_nm": 18}, "ground_state": {"method": "r²SCAN", "program": "dft", "energy_above_hull_meV_per_atom": 12, "magnetic_order": "none"}, "notes_on_the_results": {"notes": ["The free electrons' plasma energy is 3.38 eV (4.7 along a, 2.0 along b and 2.9 along c). The plasmon is given for light polarised along a, where the crystal conducts best. That polarisation's ε₁ first rises through zero at 1.12 eV, but with an ε₂ of 12 that is too damped to count as a plasmon. The lowest zero that is sharp, or has little loss, is the plasmon at 13.52 eV.", "Up to 8 eV, the mean ε₂ of the transitions between bands has local peaks of 15 at 2.2 eV and 12 at 5.2 eV. For light polarised along a, the ε₂ of the transitions between bands is already over 1 at 0.3 eV, the lowest energy that is looked at, so no onset is given. A clear window, in which it stays under 1 just above the plasmon, is looked for only where the plasmon lies under 5 eV.", "At 633 nm, depending on the polarisation, it reflects 44% along a, 40% along b and 42% along c, a contrast of 4 points.", "Between 0.5 and 5 eV, a small sphere of it in water absorbs with its most prominent peak at 1.24 eV, where its cross-section for each volume is 9.0 μm² per μm³ and ε is 0.68 + 11i for the polarisation that absorbs most. By 5 eV that cross-section has risen further, to 43. The sphere's plasmon needs ε₁ near −3.5 and a small ε₂.", "From 4.02 eV to 5.17 eV, ε₁ is negative for one polarisation and positive for another, and that is the widest of several such stretches. But to count as hyperbolic it has to be larger in size than ε₂ in both, and no such range is 0.05 eV wide. Within that stretch it comes nearest at 4.68 eV, where ε is −1.9 + 9.7i along a, 1.4 + 8.1i along b and 2.8 + 10i along c."]}, "run_times": {"this_property": ["r²SCAN single point with independent-particle optics (4 atoms, 576 k-points, 288-point k-mesh for the optics, 65 bands, k·p interpolation between the k-points): 47 s on 4 vCPUs (AMD EPYC)."]}}